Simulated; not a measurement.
{"formula": "BaAgAs", "space_group": "P-6m2", "property": "electric field gradients and quadrupole couplings", "method": {"name": "r²SCAN+rVV10", "program": "dft", "known_error": "In our tests on 74 crystals, 83 quadrupole couplings of various elements lay typically 10% from the measured ones, and within 25% four times in five, though small ones can be far off."}, "notes": ["The gradients are for atoms at rest. Vzz is the tensor's principal value of largest size. A coupling is the size of eQVzz/h, for the isotope's tabulated quadrupole moment Q (Stone, IAEA, INDC(NDS)-0833, 2021). A site's number counts its element's sites in the structure's order."], "caution": "The crystal's structure or ground state is in some doubt; see the notes after the results.", "structure": {"cell": {"a": 4.594, "c": 13.46}, "sites": [["Ba", "1a", 0, 0, 0], ["Ba", "2g", 0, 0, 0.3342], ["Ag", "1d", "1/3", "2/3", 0.5], ["Ag", "2i", "2/3", "1/3", 0.1669], ["As", "1f", "2/3", "1/3", 0.5], ["As", "2h", "1/3", "2/3", 0.1696]], "relaxed_in": "r²SCAN+rVV10", "starting_structure": "a calculated one from the Alexandria database"}, "values": {"sites": {"Ba1": {"Vzz_1e21_V_per_m2": -4.95, "asymmetry": 0.0, "isotope": "137Ba", "quadrupole_coupling_size_MHz": 28.3, "highest_NQR_line_MHz": 14.1}, "Ba2": {"Vzz_1e21_V_per_m2": -1.75, "asymmetry": 0.0, "isotope": "137Ba", "quadrupole_coupling_size_MHz": 10.0, "highest_NQR_line_MHz": 5.0}, "Ag1": {"Vzz_1e21_V_per_m2": 20.8, "asymmetry": 0.0}, "Ag2": {"Vzz_1e21_V_per_m2": 21.4, "asymmetry": 0.0}, "As1": {"Vzz_1e21_V_per_m2": -10.6, "asymmetry": 0.0, "Vzz_axis": "along c", "isotope": "75As", "quadrupole_coupling_size_MHz": 79.4, "highest_NQR_line_MHz": 39.7}, "As2": {"Vzz_1e21_V_per_m2": -11.0, "asymmetry": 0.0, "Vzz_axis": "along c", "isotope": "75As", "quadrupole_coupling_size_MHz": 82.4, "highest_NQR_line_MHz": 41.2}}}, "ground_state": {"method": "r²SCAN+rVV10", "program": "dft", "energy_above_hull_meV_per_atom": 9, "magnetic_order": "none"}, "notes_on_the_results": {"notes": ["By Löwdin's projections, As1's p orbital along the axis of Vzz holds 1.46 electrons, and the two across it 1.33 each on average; As2's p orbital along the axis of Vzz holds 1.45 electrons, and the two across it 1.32 each on average. These counts move charge from anions to cations, so they compare only between sites with like neighbours, and to about 0.03 electron. In our tests an imbalance of under 0.2 electron followed the gradient poorly.", "The remaining notes are on the crystal's structure and ground state.", "The crystal lies 9 meV per atom above another structure of this formula, a measured one (COD 7209304) in space group P6_3/mmc.", "In r²SCAN+rVV10, a gap as narrow as this crystal's is often half the real one, or less."]}, "run_times": {"this_property": ["r²SCAN+rVV10 single point with electric field gradients (9 atoms, 192 k-points): 19 s on 4 vCPUs (AMD EPYC).", "r²SCAN+rVV10 single point (9 atoms, 192 k-points): 24 s on 4 vCPUs (AMD EPYC).", "Together these used 2.9 vCPU-minutes."]}}